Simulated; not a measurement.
{"formula": "CuVF6", "space_group": "P-1", "property": "electronic permittivity and Born charges", "method": {"name": "HSE06 perturbation theory, with the ions held, on the structure from r²SCAN, in its magnetic order", "program": "dft", "known_error": "In our tests of HSE06 on 15 magnetic insulators, beside four in which it gave no value or didn't finish, the electronic permittivity was typically 6% from the measured one, and no crystal's mean error was much over 10%, except in two compounds of Eu, whose values were 20 and 51% too high."}, "notes": ["The indices and the reflectance, at normal incidence, hold well below the gap and above the vibrations, and the polarisability is by Clausius and Mossotti's relation. A single permittivity is a mean over directions, and the single index and the reflectance follow from the mean electronic permittivity. The principal indices are listed lowest first, and the birefringence is their spread.", "Tensors have x along a and y in the plane of a and b, and a Born tensor is that of the atom at its site's listed position, with a row for each direction of the field. An element's sites are numbered in the structure's order.", "The structure's stability wasn't tested in HSE06.", "The remaining notes are on the crystal's structure and ground state.", "r²SCAN can choose the wrong magnetic order, or give one to a crystal that really has none."], "caution": "Some of these results are doubtful; see the notes after them.", "values": {"electronic_permittivity": 2.62, "refractive_index": 1.62, "principal_refractive_indices": [1.589, 1.623, 1.641], "birefringence": 0.052, "reflectance_below_the_gap": 0.056, "electronic_polarisability_Å3_per_formula_unit": 8.11, "electronic_permittivity_tensor": [[2.6, -0.06, -0.03], [-0.06, 2.58, 0.01], [-0.03, 0.01, 2.67]], "born_charges_e": [{"site": "Cu", "mean": 2.46, "tensor": [[2.52, -0.45, -0.03], [0.25, 2.22, -0.2], [-0.1, -0.2, 2.65]]}, {"site": "V", "mean": 4.62, "tensor": [[4.49, 0.3, -0.23], [-0.59, 4.67, 0.23], [0.01, 0.24, 4.69]]}, {"site": "F1", "mean": -1.17, "tensor": [[-1.55, 0.31, -0.79], [0.34, -0.71, 0.29], [-0.82, 0.27, -1.23]]}, {"site": "F2", "mean": -1.17, "tensor": [[-1.23, -0.48, 0.72], [-0.46, -1.02, 0.51], [0.67, 0.52, -1.26]]}, {"site": "F3", "mean": -1.2, "tensor": [[-0.72, 0.25, 0.2], [0.29, -1.71, -0.82], [0.19, -0.81, -1.18]]}]}, "structure": {"cell": {"a": 4.877, "b": 4.982, "c": 5.212, "alpha": 116.43, "beta": 89.97, "gamma": 117.69}, "sites": [["Cu", "1a", 0, 0, 0], ["V", "1f", 0.5, 0, 0.5], ["F", "2i", 0.1286, 0.8819, 0.2614], ["F", "2i", 0.2612, 0.8753, 0.7536], ["F", "2i", 0.4114, 0.5625, 0.2769]], "relaxed_in": "r²SCAN", "starting_structure": "a calculated one, made by putting other elements into a structure from the Materials Project or the Crystallography Open Database and relaxing it with the learned potential PET-OMat"}, "ground_state": {"method": "r²SCAN", "program": "dft", "energy_above_hull_meV_per_atom": 0, "magnetic_order": "ferrimagnetic"}, "notes_on_the_results": {"notes": ["Where the gap without exact exchange is narrow or closed, as it is here, HSE06's electronic permittivity can be far off.", "The remaining notes are on the crystal's structure and ground state.", "Without a U, the gap in r²SCAN of a compound with moments on an open d shell can be several times too narrow."]}, "run_times": {"this_property": ["HSE06 single point (8 atoms, 100 k-points, spin-polarised): 23 s on 16 vCPUs (AMD EPYC).", "HSE06 DFPT permittivity and Born charges with their ground state (8 atoms, 100 k-points, further k-points of its own for the field's response, spin-polarised): 3.9 min on 16 vCPUs (AMD EPYC).", "Together these used 68 vCPU-minutes."]}}